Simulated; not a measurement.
{"formula": "Ca3SbAs", "space_group": "Pmmn", "property": "band gap", "method": {"name": "HSE06, without phonons or spin–orbit coupling, but for the values that name the coupling", "program": "dft", "known_error": "In our tests on 150 semiconductors to which it gave 1 to 4 eV, HSE06 missed the measured gap by 0.3 eV on average, and was up to about 1 eV too narrow in ionic ones."}, "notes": ["The change that spin–orbit coupling makes to the gap is from HSE06 made self-consistent with it.", "In our tests on 16 gaps under 4 eV, HSE06 with the coupling was 0.2 eV narrower than measured on average, and it can be 1 eV narrower in an ionic crystal."], "values": {"band_gap_eV": 1.24, "gap_type": "direct", "valence_top_at": "Γ", "conduction_bottom_at": "Γ", "least_direct_gap_eV": 1.24, "band_gap_with_spin_orbit_eV": 1.19, "least_direct_gap_with_spin_orbit_eV": 1.19}, "structure": {"origin_choice": 2, "cell": {"a": 4.525, "b": 7.194, "c": 9.097}, "sites": [["Ca", "2a", 0.25, 0.25, 0.0707], ["Ca", "4e", 0.25, 0.0124, 0.6632], ["Sb", "2b", 0.25, 0.75, 0.1505], ["As", "2a", 0.25, 0.25, 0.3941]], "relaxed_in": "r²SCAN+rVV10", "starting_structure": "a calculated one from the Alexandria database"}, "ground_state": {"method": "r²SCAN+rVV10", "program": "dft", "energy_above_hull_meV_per_atom": 6, "band_gap_eV": 1.02, "band_gap_with_spin_orbit_eV": 0.97, "magnetic_order": "none"}, "run_times": {"this_property": ["HSE06 single point with band energies (10 atoms, 72 k-points, bands at 6 k-points): 38 s on 16 vCPUs (AMD EPYC).", "HSE06 single point (10 atoms, 18 k-points): 9 s on 16 vCPUs (AMD EPYC).", "HSE06+SOC single point (10 atoms, 18 k-points): 52 s on 16 vCPUs (AMD EPYC).", "Together these used 26 vCPU-minutes."]}}